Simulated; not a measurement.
{"material": "amorphous Al₀.₉Y₀.₁O₁.₅ on monolayer MoS₂", "family": "amorphous insulators on monolayer channels", "design": {"channel": "MoS2", "host": "Al", "guest": "Y", "share": 0.1, "nitrogen": 0}, "what": "one cell of amorphous Al₀.₉Y₀.₁O₁.₅", "formula": "Al43Y5O72", "method": "Quenched from the melt with the learned potential PET-MAD, which also gave the vibrations, and relaxed with its cell in r²SCAN (our DFT code). The gap with vibrations is from one snapshot, so its difference from the gap at rest is noisy. A gap is at Γ. It passes over one filled level for every 20 anions, and up to as many empty ones that are spread over fewer than ten atoms. Our DFT code is version 0.2.0, and VASP is version 6.6.1, in our patched build r10. PET-MAD gives forces in two ways, as the gradient of its energy and by a quicker direct prediction, which needn't agree with it. This cell was quenched with the gradient, and the glasses in the method's own check against measurements with the direct forces. The optical permittivity is from r²SCAN in VASP.", "check_against_measurements": {"summary": "This method failed its check, against 20 barriers for holes by photoemission on MoS₂ and WS₂ of one or more layers. A change of insulator was 1.31 eV off (root mean square), where 0.5 was allowed and predicting no change gives 1.28. The values were 1.0 eV off, and the worst, one each of TiO₂ and ZnO, 2.5 eV. Three changes of channel on silica were 0.95 eV off, against 0.57. Six conduction edges by internal photoemission were from 0.4 eV too low to 1.4 eV too high. These figures are from before hydrogen was tethered to the anions in the melt. The channel's gap, which the barrier for electrons subtracts, is unchecked, as are the density, the permittivity and the bonds.", "properties": {}}, "caveats": ["By our own rule, a cell is partly crystallised if its cations' strongest Bragg peak is over half a perfect crystal's. Glassy ones have 0.15 to 0.4 of it, and some lie between.", "The hybrid's gaps of these glasses can miss those of real films by about 2 eV either way. Silica's is 9.9 eV against a measured 8.9 (Afanas'ev and Stesmans, 2000)."], "quench_ps": 13.8, "partly_crystallised": false, "density_g_cm3": 3.144, "optical_permittivity_zz": 2.75, "gap_ev": {"r2scan": 4.486, "hse06": 5.551, "dielectric_dependent_pbe0": 7.422, "dielectric_dependent_pbe0_with_vibrations": 7.051}, "cations": {"Al": {"anions_around": 4.279, "median_bond_angstrom": 1.786}, "Y": {"anions_around": 6.6, "median_bond_angstrom": 2.327}}, "largest_force_left_ev_angstrom": 0.022, "structure_from_learned_potential": {"lattice_angstrom": [[11.332, 0.0, 0.0], [0.0, 11.332, 0.0], [0.0, 0.0, 11.332]], "sites_fractional": [["Al", 0.8017, 0.6657, 0.5183], ["O", 0.4542, 0.2145, 0.0644], ["Al", 0.8687, 0.8549, 0.3435], ["O", 0.6306, 0.029, 0.1156], ["O", 0.6087, 0.6205, 0.2996], ["O", 0.2879, 0.8409, 0.6115], ["O", 0.8087, 0.4182, 0.3855], ["Al", 0.0185, 0.2792, 0.0758], ["O", 0.2427, 0.4035, 0.6403], ["Al", 0.6125, 0.7621, 0.2384], ["O", 0.1472, 0.7964, 0.8357], ["Y", 0.0652, 0.5088, 0.6398], ["O", 0.0995, 0.1895, 0.7777], ["O", 0.6934, 0.5039, 0.9751], ["Al", 0.9757, 0.2128, 0.6971], ["O", 0.9083, 0.8948, 0.7767], ["O", 0.8319, 0.6942, 0.3676], ["O", 0.7283, 0.8724, 0.2534], ["O", 0.7097, 0.0265, 0.6925], ["O", 0.6533, 0.6438, 0.5426], ["O", 0.0303, 0.1199, 0.3958], ["O", 0.2119, 0.4999, 0.1565], ["O", 0.5128, 0.0675, 0.8641], ["O", 0.696, 0.9349, 0.9182], ["O", 0.1697, 0.3559, 0.4026], ["Al", 0.5659, 0.1209, 0.0081], ["Al", 0.7288, 0.2994, 0.3186], ["O", 0.5851, 0.2393, 0.6977], ["Al", 0.3212, 0.4743, 0.763], ["Al", 0.5427, 0.579, 0.4445], ["Al", 0.8987, 0.9384, 0.6122], ["Y", 0.5221, 0.3823, 0.9574], ["Al", 0.8142, 0.2209, 0.9282], ["O", 0.1581, 0.5154, 0.8206], ["O", 0.433, 0.6667, 0.5045], ["O", 0.3368, 0.4862, 0.9337], ["Al", 0.4562, 0.1698, 0.756], ["Al", 0.1268, 0.0189, 0.4734], ["O", 0.8991, 0.5483, 0.5416], ["O", 0.3503, 0.2643, 0.8189], ["O", 0.7422, 0.4224, 0.6688], ["Al", 0.7865, 0.4445, 0.0834], ["Al", 0.3039, 0.6872, 0.5784], ["O", 0.1003, 0.6136, 0.0106], ["Al", 0.1664, 0.8868, 0.7114], ["O", 0.0373, 0.336, 0.2186], ["O", 0.9236, 0.0966, 0.6064], ["O", 0.5147, 0.6649, 0.9024], ["Al", 0.2084, 0.2151, 0.8779], ["O", 0.9716, 0.6406, 0.7721], ["Al", 0.3863, 0.9297, 0.6926], ["O", 0.1726, 0.7319, 0.26], ["O", 0.4923, 0.8462, 0.2793], ["O", 0.431, 0.0679, 0.6372], ["Al", 0.3678, 0.9395, 0.289], ["Al", 0.3755, 0.1139, 0.4998], ["Al", 0.5962, 0.3924, 0.6649], ["Al", 0.0996, 0.8774, 0.26], ["Al", 0.8598, 0.7426, 0.7549], ["Al", 0.1934, 0.6545, 0.1305], ["O", 0.653, 0.7509, 0.0822], ["O", 0.6631, 0.2325, 0.9574], ["Al", 0.6131, 0.9634, 0.7926], ["Al", 0.5618, 0.4935, 0.2197], ["Al", 0.2362, 0.2996, 0.526], ["O", 0.213, 0.9496, 0.3508], ["O", 0.4888, 0.5238, 0.092], ["O", 0.8326, 0.9644, 0.4575], ["O", 0.847, 0.784, 0.6052], ["O", 0.3881, 0.2664, 0.4987], ["O", 0.9537, 0.9425, 0.2445], ["O", 0.0702, 0.9322, 0.5972], ["O", 0.3573, 0.9904, 0.1427], ["O", 0.0317, 0.1382, 0.1388], ["O", 0.3417, 0.6235, 0.7141], ["O", 0.2419, 0.1112, 0.9857], ["O", 0.1114, 0.9078, 0.1003], ["O", 0.0211, 0.8157, 0.395], ["Y", 0.628, 0.0439, 0.3099], ["Al", 0.9751, 0.9976, 0.1002], ["O", 0.7767, 0.235, 0.524], ["Al", 0.7177, 0.8972, 0.0807], ["Al", 0.8363, 0.3961, 0.5488], ["Al", 0.1836, 0.4739, 0.9844], ["O", 0.4632, 0.4617, 0.3314], ["O", 0.8793, 0.3287, 0.0219], ["Y", 0.5413, 0.6643, 0.706], ["Al", 0.8752, 0.1219, 0.4469], ["O", 0.3109, 0.7205, 0.0519], ["O", 0.2745, 0.9729, 0.7897], ["O", 0.6767, 0.3862, 0.1881], ["O", 0.8376, 0.224, 0.7766], ["O", 0.1363, 0.3255, 0.9809], ["O", 0.2223, 0.1316, 0.5276], ["O", 0.8962, 0.0923, 0.9638], ["O", 0.1666, 0.6429, 0.524], ["O", 0.2479, 0.1943, 0.2382], ["Al", 0.0936, 0.6561, 0.8622], ["Al", 0.322, 0.1424, 0.1166], ["O", 0.0375, 0.5529, 0.3354], ["O", 0.8708, 0.8902, 0.039], ["Al", 0.408, 0.6156, 0.9979], ["O", 0.5524, 0.437, 0.5244], ["Al", 0.0973, 0.6835, 0.3933], ["O", 0.7264, 0.7044, 0.8199], ["Al", 0.8793, 0.5481, 0.3161], ["Al", 0.849, 0.9596, 0.9002], ["Al", 0.7326, 0.1776, 0.6659], ["Al", 0.0994, 0.1977, 0.2754], ["O", 0.9777, 0.34, 0.6072], ["O", 0.5159, 0.8588, 0.7317], ["O", 0.4949, 0.4555, 0.7652], ["O", 0.7971, 0.1595, 0.3092], ["O", 0.4405, 0.0382, 0.3871], ["Al", 0.6614, 0.6561, 0.9537], ["Y", 0.2589, 0.9138, 0.9821], ["O", 0.8626, 0.5422, 0.1661], ["Al", 0.492, 0.3409, 0.419], ["Al", 0.1324, 0.4398, 0.2802], ["O", 0.5879, 0.2408, 0.355]]}, "structure_after_r2scan": {"lattice_angstrom": [[11.457, 0.16, 0.193], [0.16, 11.29, 0.041], [0.193, 0.041, 11.261]], "sites_fractional": [["Al", 0.7951, 0.6622, 0.5241], ["O", 0.457, 0.2161, 0.0596], ["Al", 0.8621, 0.8526, 0.3461], ["O", 0.6324, 0.0304, 0.1207], ["O", 0.6137, 0.6174, 0.2984], ["O", 0.3089, 0.8318, 0.6202], ["O", 0.8147, 0.4217, 0.3864], ["Al", 0.017, 0.2825, 0.0774], ["O", 0.242, 0.4034, 0.6429], ["Al", 0.6061, 0.7604, 0.2376], ["O", 0.147, 0.8019, 0.8392], ["Y", 0.0646, 0.5034, 0.6442], ["O", 0.0986, 0.1836, 0.7792], ["O", 0.6923, 0.5042, 0.9762], ["Al", 0.9812, 0.196, 0.6903], ["O", 0.8957, 0.8982, 0.7707], ["O", 0.8293, 0.692, 0.3727], ["O", 0.7225, 0.8659, 0.2547], ["O", 0.7135, 0.0347, 0.6806], ["O", 0.6492, 0.6346, 0.5476], ["O", 0.0346, 0.1179, 0.3902], ["O", 0.2058, 0.502, 0.155], ["O", 0.5161, 0.0723, 0.862], ["O", 0.6986, 0.9465, 0.9187], ["O", 0.1754, 0.3784, 0.4099], ["Al", 0.5719, 0.1191, 0.0066], ["Al", 0.7373, 0.3016, 0.3226], ["O", 0.5765, 0.237, 0.6953], ["Al", 0.3172, 0.4681, 0.767], ["Al", 0.5453, 0.5754, 0.4437], ["Al", 0.8449, 0.9517, 0.6171], ["Y", 0.5244, 0.3816, 0.9571], ["Al", 0.8197, 0.2171, 0.9296], ["O", 0.1558, 0.5155, 0.8241], ["O", 0.4321, 0.6569, 0.5067], ["O", 0.3346, 0.4864, 0.9367], ["Al", 0.4494, 0.1696, 0.7548], ["Al", 0.1333, 0.0253, 0.4767], ["O", 0.889, 0.5442, 0.5624], ["O", 0.3431, 0.2704, 0.8143], ["O", 0.7397, 0.3807, 0.6698], ["Al", 0.7873, 0.446, 0.0813], ["Al", 0.3014, 0.6806, 0.5793], ["O", 0.0975, 0.6208, 0.0119], ["Al", 0.1825, 0.8884, 0.7145], ["O", 0.0394, 0.3347, 0.2224], ["O", 0.9312, 0.0827, 0.5944], ["O", 0.5115, 0.665, 0.9039], ["Al", 0.2041, 0.2175, 0.8765], ["O", 0.9754, 0.6479, 0.7704], ["Al", 0.398, 0.9289, 0.6921], ["O", 0.1658, 0.732, 0.2644], ["O", 0.4776, 0.8304, 0.2781], ["O", 0.4291, 0.0697, 0.6336], ["Al", 0.3688, 0.9408, 0.2861], ["Al", 0.377, 0.1164, 0.4952], ["Al", 0.5909, 0.3895, 0.6631], ["Al", 0.095, 0.8803, 0.2663], ["Al", 0.8581, 0.7449, 0.7523], ["Al", 0.1862, 0.6591, 0.1312], ["O", 0.6492, 0.7533, 0.0794], ["O", 0.6686, 0.2308, 0.9562], ["Al", 0.62, 0.9697, 0.7902], ["Al", 0.564, 0.4944, 0.2178], ["Al", 0.2403, 0.3064, 0.523], ["O", 0.2129, 0.9509, 0.3479], ["O", 0.4869, 0.5216, 0.093], ["O", 0.8087, 0.9706, 0.4514], ["O", 0.8269, 0.7894, 0.6043], ["O", 0.3914, 0.2691, 0.4969], ["O", 0.9458, 0.9434, 0.2469], ["O", 0.1044, 0.9377, 0.5987], ["O", 0.3607, 0.9918, 0.1382], ["O", 0.0322, 0.1378, 0.1346], ["O", 0.3369, 0.6172, 0.717], ["O", 0.2456, 0.1155, 0.9844], ["O", 0.1094, 0.9083, 0.1041], ["O", 0.0114, 0.8175, 0.4007], ["Y", 0.6411, 0.0485, 0.3168], ["Al", 0.9719, 0.9971, 0.1011], ["O", 0.7873, 0.2318, 0.5151], ["Al", 0.7173, 0.8958, 0.0837], ["Al", 0.8436, 0.3901, 0.5478], ["Al", 0.1806, 0.4773, 0.9875], ["O", 0.4666, 0.4632, 0.3324], ["O", 0.88, 0.3273, 0.02], ["Y", 0.5287, 0.6666, 0.7054], ["Al", 0.8802, 0.1177, 0.4376], ["O", 0.3061, 0.7211, 0.0532], ["O", 0.2879, 0.9698, 0.7948], ["O", 0.6826, 0.3882, 0.1915], ["O", 0.8445, 0.2055, 0.7765], ["O", 0.1323, 0.3296, 0.9802], ["O", 0.2247, 0.1424, 0.5188], ["O", 0.8998, 0.0873, 0.97], ["O", 0.1632, 0.6448, 0.5286], ["O", 0.248, 0.1973, 0.2344], ["Al", 0.093, 0.6619, 0.862], ["Al", 0.3258, 0.1446, 0.1116], ["O", 0.0306, 0.5564, 0.3382], ["O", 0.8699, 0.8853, 0.0412], ["Al", 0.4039, 0.6136, 0.0001], ["O", 0.5605, 0.4322, 0.5206], ["Al", 0.0911, 0.6843, 0.3992], ["O", 0.7273, 0.7043, 0.8207], ["Al", 0.8779, 0.5507, 0.3097], ["Al", 0.8519, 0.9583, 0.904], ["Al", 0.7326, 0.2014, 0.6664], ["Al", 0.1005, 0.1897, 0.2655], ["O", 0.9809, 0.3316, 0.6074], ["O", 0.5308, 0.8642, 0.729], ["O", 0.4965, 0.4573, 0.7668], ["O", 0.8069, 0.1623, 0.3], ["O", 0.4442, 0.0393, 0.38], ["Al", 0.657, 0.657, 0.9517], ["Y", 0.2604, 0.9154, 0.9859], ["O", 0.8649, 0.5417, 0.1598], ["Al", 0.4965, 0.3409, 0.4178], ["Al", 0.1291, 0.4415, 0.2814], ["O", 0.5979, 0.241, 0.3584]]}, "run_times": ["r²SCAN and HSE06 on the channel in our DFT code, 2 runs (3 to 12 atoms): 8 to 30 s each on 16 vCPUs (AMD EPYC, Intel Xeon).", "melt and quench of the film with PET-MAD, 16 runs (142 atoms): 984 to 2,576 s each on 4 vCPUs (AMD EPYC, Intel Xeon).", "relaxation of the sheet on the film with PET-MAD and D3, 16 runs (178 atoms): 460 to 798 s each on 4 vCPUs (AMD EPYC, Intel Xeon).", "r²SCAN+rVV10 relaxation of the stack in our DFT code, 16 runs (178 atoms): 43 to 178 s each on 16 vCPUs (AMD EPYC, Intel Xeon).", "melt, quench and vibrations of the glass with PET-MAD, on its energy's gradient, 6 runs (120 atoms): 4,502 to 6,477 s each on 4 vCPUs (AMD EPYC).", "r²SCAN relaxation of the glass in our DFT code, 6 runs (120 atoms): 83 to 500 s each on 16 vCPUs (AMD EPYC, Intel Xeon).", "levels of the glass in our DFT code, once with HSE06 and twice with dielectric-dependent PBE0, 6 runs (120 atoms): 126 to 377 s each on 16 vCPUs (AMD EPYC, Intel Xeon)."]}